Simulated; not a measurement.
{"step": "NiO(acac)* → Ni(acac)* + O*", "abbreviations": {"acac": "acetylacetonate, C5H7O2"}, "face": "Ni(111)", "about": "Part of a network of reactions for the thermal atomic layer deposition of Ni on itself. The slab was cut from the crystal at rev-vdW-DF2's lattice (a = 3.497 Å), and is 6.1 Å thick, with its lowest 50% of atoms held. It's a magnet in rev-vdW-DF2, with up to 0.7 μB on an atom, and the learned potentials that proposed its structures take no spin. In rev-vdW-DF2's tests of this slab with Cl, CO and an adatom, a finer k-mesh than the energies' moved an energy of adsorption by up to 0.01 eV (0.8%), a wider cell (where the site was the same) by 0.007 eV (0.4%), and more held layers by 0.01 eV (0.6%), where the percentages are of those energies' mean size. r²SCAN+rVV10 makes the clean slab a stronger magnet than rev-vdW-DF2 does (0.81 μB an atom against 0.65), and can stand apart on it: counted from CH₄ and H₂, it puts a C atom 0.48 eV higher, against at most 0.13 on the pure metals without spin.", "method": "Plane-wave PAW DFT in our DFT code. rev-vdW-DF2 made the structures and vibrations, from starts that learned potentials proposed, and r²SCAN+rVV10, optB88-vdW and RPBE are single points on those structures. optB88-vdW is close kin to rev-vdW-DF2, so their agreement shows little, and RPBE has no dispersion, so it binds large fragments too weakly. A star marks what is adsorbed. Each fragment is alone in its cell on a clean face, where a film that grows is crowded and rough. Energies are electronic, with no zero-point energy unless they say so. The slab is Ni64, with its lowest 32 atoms held, in a cell of 0.85 nm² by 22.5 Å, with a dipole correction. Its k-mesh is 2×2 shifted for structures and 3×3 shifted for energies, which are extrapolated from a Gaussian smearing of 0.2 eV. Each energy had a search for lower electronic states. rev-vdW-DF2's also tested for a magnet, and the other methods have spin only where it found one. Wavenumbers are with the slab held still, so by the reduced mass the stretch of a bond to one of its atoms is too low, by up to about half where that atom is much the lighter. Reactants and products are each at their lowest found, and apart, from runs that aren't among those timed here. Atoms count as bonded within 1.22 times the sum of their covalent radii plus 0.1 Å, and hollows of different stacking aren't told apart.", "search": "The learned potential PET-MAD began 18 scans and 40 guesses with the bonds half made, and refined the lowest, which it also tried at 24 other places. Another learned potential climbed from 32 copies of the lowest tops. DFT tried 4 of the lowest paths, and a lower one may exist. Moves between sites and conformers are taken to be faster than the step. One calculator jumped between all these structures, which is the likely cause of any warning on its trajectory's energy.", "known_errors": ["Against 15 barriers of small molecules on Ru, Rh, Ir and NiAl, derived from measurements (three are those of functionals that match molecular beams, one of them RPBE), the mean absolute error was 0.41 eV (46% of the mean size) in rev-vdW-DF2, 0.50 (55%) in r²SCAN+rVV10, 0.35 (39%) in optB88-vdW and 0.16 (18%) in RPBE. On average rev-vdW-DF2 put the 7 from the gas 0.56 eV (77%) too low, the 5 splittings on the surface 0.29 eV (31%) too low and the 3 recombinations 0.28 eV (22%) too high. In rev-vdW-DF2, 29 differences between them of over 0.2 eV (0.87 on average) were 58% off, and 86% had the right sign. So rev-vdW-DF2 missed our pass mark (0.2 eV and 25%, with differences under 50% off and 85% right in sign). RPBE met it. Trends between faces are barely tested. No measured case had a halogen, a precursor or a large ligand, or was on Mo or a silicide.", "In all 26 whole reactions that were checked against tabulated enthalpies (of metal halides, carbonyls and RuO₄), all four methods put the way from the gaseous precursor to the film too far uphill, by a mean 1.6 to 1.9 eV a molecule (47% to 57% of the mean size). Their spread doesn't show this error, and how it's shared among the steps is unknown.", "A random 162 steps were searched again on PET-MAD alone, about three times as hard and from another seed. In rev-vdW-DF2 its top was over 0.1 eV lower (about 14% of a typical barrier) in 24, and that much higher in 11. Only 10 of the lower ones were converged saddles that lead to the products, and those were at most 0.5 eV lower.", "As a test of the program alone, VASP made r²SCAN+rVV10 single points on the same structures for 1099 steps of smaller fragments without spin. Its barriers differed from our DFT code's by a mean 0.004 eV (0.6% of their mean size), and by at most 0.03."], "outcome": "The top is a saddle that was converged on DFT's forces, with a negative curvature along its mode. DFT relaxations from its two sides gave the structures before and after it. Those could stop at 0.05 eV/Å, so either may be a shelf and no true minimum.", "top_above_the_reactants_eV": {"rev-vdW-DF2": 0.34, "r²SCAN+rVV10": 0.37, "optB88-vdW": 0.25, "RPBE": -0.02, "range": "0.39 eV, 159% of their mean size (0.12 eV without RPBE)"}, "reaction_energy_eV": {"rev-vdW-DF2": 0.12, "r²SCAN+rVV10": 0.21, "optB88-vdW": 0.06, "RPBE": -0.76, "range": "0.97 eV, 337% of their mean size (0.15 eV without RPBE)", "signs": "differ, but only by RPBE's"}, "rates": {"about": "By transition-state theory, at kT/h over the highest in free energy of the top and the two sides, with no tunnelling, diffusion or count of equivalent paths. Where two fragments meet, a constant is per site, and is to be multiplied by both coverages. The adsorbate's atoms vibrate harmonically on a rigid slab, with imaginary modes and those under 50 cm⁻¹ raised to that, which understates the entropy of what is loosely bound.", "°C": [200, 300, 400], "forward": {"rev-vdW-DF2_zero_point_change_to_the_top_eV": 0.01, "rev-vdW-DF2_prefactor_over_the_top_at_300_°C_per_s": "6.9e+12", "log10_rate_constant_per_s": {"rev-vdW-DF2": [9.1, 9.8, 10.2], "r²SCAN+rVV10": [8.7, 9.5, 10.0], "optB88-vdW": [10.0, 10.5, 10.9], "RPBE": [12.9, 12.9, 12.9], "range": [4.2, 3.4, 2.9], "range_without_RPBE": [1.3, 1.0, 0.9]}}, "backward": {"rev-vdW-DF2_zero_point_change_to_the_top_eV": -0.04, "rev-vdW-DF2_prefactor_over_the_top_at_300_°C_per_s": "6.3e+11", "log10_rate_constant_per_s": {"rev-vdW-DF2": [9.9, 10.2, 10.5], "r²SCAN+rVV10": [10.5, 10.7, 10.9], "optB88-vdW": [10.2, 10.5, 10.7], "RPBE": [4.3, 5.6, 6.5], "range": [6.2, 5.1, 4.4], "range_without_RPBE": [0.6, 0.5, 0.4]}}}, "in_rev-vdW-DF2": {"apart": {"NiO(acac)*": "Ni to 3 Ni; C to 1 Ni (×2); O to 1 Ni; O to 3 Ni", "Ni(acac)*": "Ni to 3 Ni; O to 1 Ni", "O*": "O to 3 Ni"}, "along_the_path": {"before": {"eV_against_the_top_on_the_structures_mesh": -0.31, "parting_Ni1–O16_Å": 1.88, "bonded": "Ni to 3 Ni; C to 1 Ni; O to 3 Ni"}, "top": {"eV_against_the_top_on_the_structures_mesh": 0.0, "parting_Ni1–O16_Å": 2.54, "bonded": "Ni to 3 Ni; C to 1 Ni; O to 3 Ni"}, "after": {"eV_against_the_top_on_the_structures_mesh": -0.18, "parting_Ni1–O16_Å": 3.92, "bonded": "Ni to 3 Ni; C to 1 Ni; O to 3 Ni"}}, "at_the_top": {"bonds_to_the_slab_Å": {"Ni1–Ni(s)": [2.28, 2.49, 2.59], "C8–Ni(s)": [2.14], "O16–Ni(s)": [1.84, 1.85, 1.86]}, "own_bonds_Å": {"C2–C6": 1.51, "Ni1–O7": 1.97, "C6–O7": 1.26, "C6–C8": 1.46, "C8–C10": 1.45, "C10–C11": 1.5, "Ni1–O15": 1.93, "C10–O15": 1.27}, "bader_charge_e": -0.77, "bader_charges_e": {"Ni1": 0.65, "C2": 0.0, "C6": 0.81, "O7": -1.1, "C8": -0.15, "C10": 0.78, "C11": 0.01, "O15": -1.1, "O16": -0.89}, "work_function_eV": {"clean": 5.33, "with_it": 4.3}, "d_band_centre_of_the_bonded_atoms_when_clean_eV": -1.46, "moment_of_the_cell_μB": {"clean": 41.45, "with_it": 42.12}, "largest_move_of_a_slab_atom_Å": 0.25, "wavenumbers_cm-1": "49i 52 69 91 109 138 152 157 173 193 216 240 251 277 331 379 382 432 472 499 551 596 655 804 893 910 972 982 988 999 1149 1207 1331 1337 1348 1395 1401 1416 1419 1451 1502 2924 2929 2987 2995 3020 3033 3036", "structure_Å": "Ni1 0.00 0.00 1.94; C2 3.83 1.15 3.28; H3 4.43 1.96 2.85; H4 3.80 1.28 4.38; H5 4.30 0.18 3.06; C6 2.41 1.17 2.77; O7 1.75 0.09 2.83; C8 1.84 2.45 2.37; H9 2.47 3.31 2.61; C10 0.44 2.66 2.68; C11 0.00 4.00 3.20; H12 -1.06 4.17 2.98; H13 0.13 4.01 4.30; H14 0.61 4.81 2.78; O15 -0.44 1.73 2.69; O16 0.78 -2.31 1.24; Ni(s) 0.80 0.55 -0.12; Ni(s) -0.50 -1.62 0.11; Ni(s) -1.69 0.50 0.04; Ni(s) 2.02 2.63 0.24; Ni(s) 2.06 -1.62 0.08; Ni(s) 0.78 -3.80 0.12"}}, "run_times": ["a search for a fragment's poses with the learned potential PET-MAD (80 atoms): 1,100 s on 16 vCPUs (Intel Xeon).", "a search for a step's saddles with the learned potential PET-MAD (80 atoms): 938 s on 16 vCPUs (AMD EPYC).", "rev-vdW-DF2 search for a saddle and its ends in our DFT code, with the learned potential PET-MAD choosing the steps, 2 runs (80 atoms): 432 to 2,302 s each on 16 vCPUs (AMD EPYC, Intel Xeon).", "rev-vdW-DF2 relaxation of a slab in our DFT code (64 atoms): 78 s on 16 vCPUs (AMD EPYC).", "rev-vdW-DF2 single point on a slab in our DFT code, with a search for lower electronic states, 3 runs (64 to 80 atoms): 145 to 291 s each on 16 vCPUs (AMD EPYC, Intel Xeon).", "r²SCAN+rVV10 single point on a slab in our DFT code, with a search for lower electronic states, 2 runs (64 to 80 atoms): 476 to 550 s each on 16 vCPUs (AMD EPYC, Intel Xeon).", "optB88-vdW single point on a slab in our DFT code, with a search for lower electronic states, 2 runs (64 to 80 atoms): 158 to 165 s each on 16 vCPUs (AMD EPYC).", "RPBE single point on a slab in our DFT code, with a search for lower electronic states, 2 runs (64 to 80 atoms): 187 to 316 s each on 16 vCPUs (Intel Xeon).", "searches for saddles and their ends with a learned potential, and not DFT (80 atoms): 23 s on one shared H100.", "rev-vdW-DF2 force constants of an adsorbate by finite differences in our DFT code, 3 runs (80 atoms): 586 to 1,440 s each on 16 vCPUs (AMD EPYC, Intel Xeon)."]}